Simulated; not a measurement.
{"formula": "C11H10Cl4N2Pd", "space_group": "P-1", "property": "orbital make-up of the electronic states", "method": {"name": "r²SCAN+rVV10, with Löwdin's projections of the states", "program": "our DFT code", "known_error": "In our tests on 61 crystals, our DFT code and VASP agreed within 0.05 eV on a centre and 1 point on a share nine times in ten, but another choice of orbitals often changes a share by 10 to 60% of itself, and typically moves a centre by 0.1 eV, or by 0.3 for an early metal's d and 0.7 for a metal's p."}, "notes": ["Our DFT code projects the states on free atoms' orbitals, made orthogonal by Löwdin's method, and our own script averages over energy, so counts and shares are approximate.", "A shell's centre is the mean energy of the middle 80% of its filled states, over all its element's atoms, and its marks are the means around their 10% and 90% points. Its count includes its share of the bonds, so a formally empty shell has one too.", "Energies are from the valence-band top, and states are counted down to −12 eV. A shell may have gaps between its marks, so its centre is a mean and needn't be a level. Weight in a distant band can pull a mark far out, and the centre too.", "The shares of the highest filled and the lowest empty state are means over any states that are degenerate with them. Those within 0.3 eV can differ, since a flatter band nearby can outweigh that state.", "The rest of the states lies in shells that aren't named, such as most elements' outer s, or in no orbital, as between the atoms. Most metals' empty p shells aren't projected on, so their neighbours' counts and shares take in part of that weight.", "The remaining notes are on the crystal's structure and ground state.", "In a crystal of molecules, the gap in r²SCAN+rVV10 was typically 35 to 45% narrower than by G₀W₀ in our tests."], "caution": "Some of these results are doubtful; see the notes after them.", "structure": {"cell": {"a": 8.671, "b": 9.041, "c": 9.848, "alpha": 72.27, "beta": 65.35, "gamma": 81.01}, "sites": [["N", "2i", 0.0188, 0.1419, 0.2176], ["N", "2i", 0.2107, 0.9796, 0.3609], ["H", "2i", 0.0296, 0.6683, 0.3768], ["H", "2i", 0.0528, 0.6422, 0.8903], ["H", "2i", 0.128, 0.2036, 0.7286], ["H", "2i", 0.2282, 0.5325, 0.4992], ["H", "2i", 0.2643, 0.7436, 0.9458], ["H", "2i", 0.3036, 0.032, 0.8619], ["H", "2i", 0.3952, 0.9802, 0.4404], ["H", "2i", 0.3999, 0.43, 0.9759], ["H", "2i", 0.4171, 0.6921, 0.5318], ["H", "2i", 0.4265, 0.5606, 0.2109], ["Pd", "2i", 0.1797, 0.212, 0.2845], ["C", "2i", 0.0008, 0.9856, 0.2626], ["C", "2i", 0.0738, 0.7652, 0.8566], ["C", "2i", 0.1144, 0.0791, 0.7658], ["C", "2i", 0.1089, 0.8953, 0.3409], ["C", "2i", 0.1116, 0.7342, 0.3926], ["C", "2i", 0.1914, 0.8236, 0.8867], ["C", "2i", 0.2124, 0.9827, 0.8402], ["C", "2i", 0.2231, 0.6583, 0.4613], ["C", "2i", 0.3178, 0.9063, 0.428], ["C", "2i", 0.3282, 0.7457, 0.4787], ["C", "2i", 0.4587, 0.3817, 0.8766], ["Cl", "2i", 0.1278, 0.4745, 0.1937], ["Cl", "2i", 0.3072, 0.4039, 0.7933], ["Cl", "2i", 0.3625, 0.2702, 0.3747], ["Cl", "2i", 0.4892, 0.8174, 0.0547]], "relaxed_in": "r²SCAN+rVV10", "starting_structure": "a measured one from the Crystallography Open Database"}, "values": {"filled_shells": {"N 2p": {"electrons_per_atom": 3.5, "centre_eV": -5.42, "lower_mark_eV": -10.3, "upper_mark_eV": -2.0}, "H 1s": {"electrons_per_atom": 0.7, "centre_eV": -6.22, "lower_mark_eV": -10.8, "upper_mark_eV": -3.2}, "Pd 4d": {"electrons_per_atom": 8.7, "centre_eV": -1.48, "lower_mark_eV": -4.5, "upper_mark_eV": -0.1}, "C 2p": {"electrons_per_atom": 2.8, "centre_eV": -5.32, "lower_mark_eV": -10.0, "upper_mark_eV": -1.7}, "Cl 3p": {"electrons_per_atom": 5.3, "centre_eV": -2.19, "lower_mark_eV": -5.3, "upper_mark_eV": -0.5}}, "shares_within_0.3_eV_of_the_valence_band_top_percent": {"Pd 4d": 55, "Cl 3p": 27, "C 2p": 10, "N 2p": 3, "the rest": 5}, "shares_within_0.3_eV_of_the_conduction_band_bottom_percent": {"C 2p": 43, "N 2p": 21, "Pd 4d": 19, "Cl 3p": 9, "H 1s": 1, "the rest": 7}, "shares_of_the_highest_filled_state_percent": {"Pd 4d": 57, "C 2p": 16, "Cl 3p": 15, "N 2p": 4, "the rest": 8}, "shares_of_the_lowest_empty_state_percent": {"C 2p": 63, "N 2p": 23, "Pd 4d": 7, "Cl 3p": 2, "the rest": 5}}, "ground_state": {"method": "r²SCAN+rVV10", "program": "our DFT code", "energy_above_hull_meV_per_atom": 242, "magnetic_order": "none"}, "notes_on_the_results": {"notes": ["What a shell has below the lowest energy that is counted, as in the 2s bands of N, O and F, is left out, so its count can be short. That limit may run through a band here, so the marks and centres of N 2p, H 1s and C 2p may depend on it.", "The remaining notes are on the crystal's structure and ground state.", "Its volume ends 7% smaller than in the measured structure from which it began. The calculation leaves out thermal and zero-point expansion."]}, "run_times": {"this_property": ["Our DFT code, r²SCAN+rVV10 single point with density of states (56 atoms, 36 k-points, 7×7×7 k-mesh for the density of states): 1.8 min on 16 vCPUs (AMD EPYC)."]}}